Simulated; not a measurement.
{"formula": "EuLuF5", "space_group": "C2/c", "property": "band gap", "method": {"name": "HSE06, without phonons or spin–orbit coupling", "program": "our DFT code", "known_error": "In our tests on three rock-salt chalcogenides of divalent europium, HSE06's gap was 1 to 1.5 eV narrower than the measured one, and we have no test on its other compounds."}, "notes": ["The least direct gap is taken within one spin.", "With divalent europium this gap depends on the code: VASP's is usually about 0.3 eV narrower than our DFT code's.", "HSE06's band edges were sought on its k-mesh, at points where the ground state's bands lie at or near their edges, and where its own levels pointed to a narrower gap. So a place that symmetry doesn't fix is usually taken from those bands, and is only rough.", "HSE06 with spin–orbit coupling isn't set up here for magnets.", "Spin–orbit coupling, which is left out, may change this gap.", "Coordinates of k are in the reciprocal axes of the conventional cell.", "The remaining notes are on the crystal's structure and ground state.", "r²SCAN can make the volume of a compound of divalent Eu 5% too small.", "r²SCAN puts europium's filled 4f states too high, so the real gap may be much wider than r²SCAN's.", "r²SCAN can choose the wrong magnetic order, or give one to a crystal that really has none."], "caution": "The crystal's structure or ground state is in some doubt; see the notes after the results.", "values": {"band_gap_eV": 3.61, "gap_type": "indirect, but nearly direct", "valence_top_at": "near k = (0.4, 0.02, 0.23)", "conduction_bottom_at": "Γ", "least_direct_gap_eV": 3.62, "least_direct_gap_at": "Γ", "band_gap_with_spin_orbit_eV": null}, "structure": {"cell": {"a": 4.267, "b": 15.496, "c": 5.61, "beta": 93.04}, "sites": [["Eu", "4e", 0, 0.1745, 0.25], ["Lu", "4e", 0, 0.4241, 0.25], ["F", "4e", 0, 0.8776, 0.25], ["F", "8f", 0.01, 0.3118, 0.0032], ["F", "8f", 0.2331, 0.4633, 0.6002]], "relaxed_in": "r²SCAN", "starting_structure": "a guess, made by putting other elements into another crystal's structure, and relaxing or resizing it with learned potentials"}, "ground_state": {"method": "r²SCAN", "program": "our DFT code", "energy_above_hull_meV_per_atom": 0, "band_gap_eV": 1.29, "magnetic_order": "ferromagnetic", "kind_of_order_is_decided_in_this_method": false}, "notes_on_the_results": {"notes": ["Both edges belong to the majority spin.", "The remaining notes are on the crystal's structure and ground state.", "The magnetic order is undecided, since the lowest states are too close to rank with confidence.", "The gap depends on the order: in r²SCAN and on the same k-points, another state, with opposed spins and no net moment, has a gap that is 0.11 eV wider."]}, "run_times": {"this_property": ["Our DFT code, HSE06 single point with band energies (14 atoms, 36 k-points, bands at 5 k-points, spin-polarised): 30 s on 16 vCPUs (Intel Xeon)."]}}